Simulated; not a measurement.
{"formula": "BaCuZnP2", "space_group": "C2/m", "property": "band gap", "method": {"name": "HSE06, without phonons or spin–orbit coupling", "program": "dft", "known_error": "In our tests HSE06 closed several narrow gaps, of up to 0.3 eV, and an optical one of 0.75 eV. A zero can also be false where the real crystal has a lower symmetry."}, "structure": {"cell": {"a": 11.908, "b": 4.012, "c": 9.14, "beta": 94.98}, "sites": [["Ba", "4i", 0.1546, 0, 0.1743], ["Cu", "4i", 0.1785, 0, 0.5642], ["Zn", "4i", 0.439, 0, 0.3083], ["P", "4i", 0.1284, 0, 0.8138], ["P", "4i", 0.3769, 0, 0.5583]], "relaxed_in": "r²SCAN", "starting_structure": "a calculated one from the Alexandria database"}, "values": {"band_gap_eV": 0.0}, "ground_state": {"method": "r²SCAN", "program": "dft", "energy_above_hull_meV_per_atom": 94, "band_gap_eV": 0.0, "magnetic_order": "none"}, "run_times": {"this_property": ["HSE06 single point with band energies (10 atoms, 96 k-points, bands at 8 k-points): 25 s on 16 vCPUs (Intel Xeon)."]}}